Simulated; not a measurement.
{"formula": "CsGa(SeO3)2", "space_group": "C2/m", "property": "orbital make-up of the electronic states", "method": {"name": "r²SCAN, with Löwdin's projections of the states", "program": "our DFT code", "known_error": "In our tests on 61 crystals, our DFT code and VASP agreed within 0.05 eV on a centre and 1 point on a share nine times in ten, but another choice of orbitals often changes a share by 10 to 60% of itself, and typically moves a centre by 0.1 eV, or by 0.3 for an early metal's d and 0.7 for a metal's p."}, "notes": ["Our DFT code projects the states on free atoms' orbitals, made orthogonal by Löwdin's method, and our own script averages over energy, so counts and shares are approximate.", "A shell's centre is the mean energy of the middle 80% of its filled states, over all its element's atoms, and its marks are the means around their 10% and 90% points. Its count includes its share of the bonds, so a formally empty shell has one too.", "What a shell has below the lowest energy that is counted, as in the 2s bands of N, O and F, is left out, so its count can be short.", "Energies are from the valence-band top, and states are counted down to −12 eV, or −17 for Cs 5p and Ga 4s. A shell may have gaps between its marks, so its centre is a mean and needn't be a level. Weight in a distant band can pull a mark far out, and the centre too.", "The shares of the highest filled and the lowest empty state are means over any states that are degenerate with them. Those within 0.3 eV can differ, since a flatter band nearby can outweigh that state.", "The rest of the states lies in shells that aren't named, such as most elements' outer s, or in no orbital, as between the atoms. Most metals' empty p shells aren't projected on, so their neighbours' counts and shares take in part of that weight.", "The empty d shell of Cs isn't projected on, so the other atoms' shares take in part of that weight.", "These states are calculated without spin–orbit coupling, which would split Cs 5p and Se 4p.", "The remaining notes are on the crystal's structure and ground state.", "The gap in r²SCAN is typically 20 to 30% too narrow, by our tests."], "structure": {"cell": {"a": 13.901, "b": 5.495, "c": 18.398, "beta": 107.7}, "sites": [["Cs", "2a", 0, 0, 0], ["Cs", "2d", 0, 0.5, 0.5], ["Cs", "4i", 0.0495, 0, 0.7073], ["Ga", "4i", 0.299, 0, 0.6347], ["Ga", "4i", 0.3433, 0, 0.1279], ["Se", "4i", 0.2061, 0, 0.4543], ["Se", "4i", 0.2359, 0, 0.9445], ["Se", "4i", 0.2418, 0, 0.2666], ["Se", "4i", 0.4454, 0, 0.8196], ["O", "4i", 0.1799, 0, 0.5396], ["O", "4i", 0.346, 0, 0.018], ["O", "4i", 0.3449, 0, 0.2355], ["O", "4i", 0.4207, 0, 0.7229], ["O", "8j", 0.0344, 0.2763, 0.8479], ["O", "8j", 0.1332, 0.242, 0.4109], ["O", "8j", 0.2258, 0.2595, 0.6721], ["O", "8j", 0.2429, 0.26, 0.1076]], "relaxed_in": "r²SCAN", "starting_structure": "a measured one from the Crystallography Open Database"}, "values": {"filled_shells": {"Cs 5p": {"electrons_per_atom": 6.0, "centre_eV": -5.78, "lower_mark_eV": -6.3, "upper_mark_eV": -4.5}, "Ga 4s": {"electrons_per_atom": 0.5, "centre_eV": -6.31, "lower_mark_eV": -10.3, "upper_mark_eV": -3.0}, "Ga 4p": {"electrons_per_atom": 0.8, "centre_eV": -4.44, "lower_mark_eV": -7.9, "upper_mark_eV": -1.7}, "Se 4p": {"electrons_per_atom": 2.1, "centre_eV": -4.5, "lower_mark_eV": -6.6, "upper_mark_eV": -0.8}, "O 2p": {"electrons_per_atom": 4.9, "centre_eV": -2.31, "lower_mark_eV": -6.0, "upper_mark_eV": -0.4}}, "shares_within_0.3_eV_of_the_valence_band_top_percent": {"O 2p": 82, "Se 4p": 9, "the rest": 9}, "shares_within_0.3_eV_of_the_conduction_band_bottom_percent": {"Se 4p": 47, "O 2p": 25, "Ga 4s": 5, "Ga 4p": 2, "the rest": 20}, "shares_of_the_highest_filled_state_percent": {"O 2p": 99, "the rest": 1}, "shares_of_the_lowest_empty_state_percent": {"Ga 4s": 29, "Se 4p": 26, "O 2p": 12, "the rest": 33}}, "ground_state": {"method": "r²SCAN", "program": "our DFT code", "energy_above_hull_meV_per_atom": 0, "magnetic_order": "none"}, "notes_on_the_results": {"notes": ["The highest energy at which Cs 5p holds most of the states is −5.52 eV, with no empty range between that and the next filled states."]}, "run_times": {"this_property": ["Our DFT code, r²SCAN single point with density of states (40 atoms, 5×5×5 k-mesh, 11×11×11 k-mesh for the density of states): 6.3 min on 16 vCPUs (AMD EPYC)."]}}